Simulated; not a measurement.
{"material": "amorphous Ti₆₁Ta₂₈Nb₆Ba₅ oxide", "nominal_atomic_percent": {"Ba": 1.6, "Nb": 1.92, "O": 67.95, "Ta": 8.97, "Ti": 19.55}, "how_its_cells_were_made": "The learned potential PET-MAD-S 1.6 cooled 6 melts of about 99 atoms (starting temperature 3600 to 4200 K) at 80 to 93 K/ps, with its pressure corrected to DFT's, to 45% of their starting temperature, and then to 300 K in a few ps. VASP, in r²SCAN+rVV10 without spin, then relaxed each glass's atoms and volume at 0 K. Springs kept the hot anions from pairing. So fast a quench leaves more disorder than a real glass has, and the composition may really crystallise or unmix.", "cell": "Number 4 of 6. One cell's values scatter about the glass's.", "atoms_in_the_cell": {"Ba": 1, "Nb": 2, "O": 69, "Ta": 10, "Ti": 19}, "structure": {"method": "A learned potential's quench, last relaxed in r²SCAN+rVV10 by our DFT code.", "cubic_cell_side_angstrom": 10.822, "positions_angstrom": {"Ba": [[9.53, 1.01, 5.91]], "Nb": [[8.61, 4.24, 7.95], [9.85, 3.53, 2.62]], "O": [[10.14, 0.31, 8.86], [9.94, 2.74, 8.65], [7.2, 8.95, 10.76], [1.3, 1.06, 5.77], [3.44, 1.19, 10.02], [4.47, 2.91, 3.22], [1.7, 9.01, 4.51], [5.51, 2.29, 8.41], [6.59, 4.6, 7.71], [9.12, 8.94, 7.54], [3.68, 9.13, 6.33], [4.32, 3.82, 6.35], [3.54, 5.71, 3.96], [6.78, 1.31, 2.11], [9.95, 8.82, 10.49], [5.47, 3.21, 0.48], [1.11, 6.61, 3.17], [2.56, 2.29, 1.86], [4.89, 7.19, 0.6], [1.08, 2.47, 10.26], [6.13, 7.22, 3.24], [10.31, 8.76, 2.1], [6.89, 7.96, 6.0], [4.26, 4.77, 8.98], [1.73, 5.43, 8.24], [10.5, 4.52, 7.13], [0.34, 0.34, 0.5], [3.08, 5.19, 1.63], [5.05, 10.23, 1.71], [6.1, 7.52, 8.62], [2.24, 3.35, 4.77], [9.83, 2.0, 3.47], [8.59, 9.57, 4.9], [6.84, 5.45, 10.23], [8.03, 6.8, 0.9], [0.26, 7.3, 8.41], [2.34, 10.24, 1.59], [7.86, 4.14, 1.92], [7.67, 9.46, 2.29], [1.3, 5.18, 10.46], [9.62, 3.05, 0.66], [8.36, 7.15, 4.1], [5.62, 9.77, 4.31], [1.61, 7.41, 0.71], [7.79, 3.4, 9.57], [0.98, 9.69, 7.11], [0.92, 4.04, 2.54], [5.98, 1.59, 5.63], [3.59, 8.06, 3.05], [3.65, 0.89, 6.91], [8.11, 3.08, 6.52], [6.89, 3.44, 4.1], [4.7, 6.58, 6.73], [1.45, 9.07, 9.76], [6.0, 0.45, 10.16], [4.04, 9.65, 9.17], [3.51, 0.21, 4.42], [8.49, 6.2, 7.18], [1.95, 3.1, 7.75], [6.6, 5.38, 5.35], [10.62, 7.3, 5.64], [5.71, 10.24, 7.41], [8.5, 0.53, 0.25], [3.25, 7.25, 8.67], [9.17, 4.76, 3.92], [9.71, 5.08, 9.52], [5.77, 5.07, 2.44], [2.11, 6.19, 6.02], [10.07, 5.51, 1.29]], "Ta": [[6.1, 2.99, 2.32], [4.42, 6.41, 2.33], [2.16, 1.21, 0.5], [10.69, 9.39, 8.57], [8.88, 8.02, 5.9], [5.79, 3.75, 9.53], [0.8, 9.19, 0.86], [0.67, 3.87, 9.04], [3.52, 5.27, 7.29], [7.39, 5.5, 3.63]], "Ti": [[1.04, 5.64, 1.48], [3.86, 9.93, 2.94], [9.81, 1.45, 10.39], [0.44, 6.17, 6.91], [8.61, 4.87, 0.19], [4.81, 0.54, 8.83], [7.06, 8.74, 3.85], [2.55, 2.27, 6.25], [4.54, 8.59, 7.9], [5.04, 0.04, 5.78], [6.3, 3.38, 5.92], [6.59, 6.49, 7.03], [1.75, 7.0, 9.57], [2.23, 7.18, 4.33], [6.41, 7.28, 10.48], [2.84, 3.8, 3.16], [8.73, 8.46, 1.04], [6.76, 10.71, 0.85], [2.2, 10.16, 5.77]]}}, "density": {"method": "The volume that VASP's r²SCAN+rVV10 gave after the learned potential's quench.", "known_error": "It was 4% from the measured density (root mean square) in 45 oxide glasses and dense films.", "g_per_cm3": 5.43}, "thermal_conductivity": {"method": "Calculated by the harmonic theory of Allen and Feldman, in r²SCAN+rVV10 without spin, by our plane-wave PAW DFT code. That relaxed the cell's atoms again at its volume, to 0.003 eV/Å, and found its force constants by perturbation theory, at 500 eV and Γ. They were interpolated to 4×4×4 wavevectors, with the long-ranged forces of the Born charges. A mode's diffusivity sums its couplings to the others by the heat flux, and we gave that sum's delta function a Gaussian's standard deviation of 1.2 meV, which is four spacings of the lower half of the modes. The modes have Bose–Einstein statistics, and the structure is frozen at every temperature. Anharmonicity, the long free paths of sound waves, any electrons' heat and a film's interfaces are left out.", "known_error": "It usually reads low, and it failed its check on films. For about 55 bulk oxide glasses at room temperature, it gave a median 0.8 of the measured value, and 0.65 to 1.1 for eight in ten. About a quarter of those were measured as diffusivities, which we multiplied by our own heat capacities. For 19 oxide and nitride films the median was 0.8 too, but that range was 0.5 to 1.6, and it predicted the changes between one laboratory's films no better than assuming none. In–Zn and In–Ga–Zn oxides read 0.45 to 0.75, and no oxide of Hf or Zr could be checked. Other temperatures are nearly unchecked, and the cold values can be much lower still, as Si₃N₄'s was at 100 K.", "at_300_k_w_per_m_k": 0.851, "along_x_y_and_z_at_300_k_w_per_m_k": [0.873, 0.877, 0.801], "by_temperature_w_per_m_k": {"100 K": 0.388, "150 K": 0.56, "200 K": 0.688, "250 K": 0.782, "300 K": 0.851, "400 K": 0.939, "500 K": 0.99, "600 K": 1.02}}, "dielectric_response": {"method": "Perturbation theory in r²SCAN+rVV10 by our DFT code, on a shifted 2×2×2 mesh, with the ions' part from the harmonic modes at Γ. One soft mode can dominate that part in a cell.", "known_error": "These weren't themselves checked against measurements. In 356 oxide cells both constants were a median 2% above those of a method in VASP, whose static constant erred by about 25% against measured oxides. That one was 1.6 to 1.8 times too high for five of nine films with much La or Zr, and only 0.4 to 0.6 of the four highest measured constants, those of Nb₂O₅, SrTa₂O₆, LaLuO₃ and a bismuth borate.", "electronic_dielectric_constant": 4.95, "static_dielectric_constant": 25.0, "mean_born_charges_e": {"Ba": 3.08, "Nb": 5.48, "O": -2.57, "Ta": 6.2, "Ti": 5.32}}, "run_times": ["r²SCAN+rVV10 relaxation, perturbation theory with a field and Allen–Feldman sums in our DFT code (101 atoms): 576 s on 16 vCPUs (AMD EPYC)."]}